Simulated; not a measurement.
{"formula": "Rb2Al2O(AsO4)2", "space_group": "P-1", "property": "relaxed structure and formation energy", "method": {"name": "r²SCAN", "program": "dft", "known_error": "On oxides and halides in our tests, it missed measured formation enthalpies by 0.07 eV per atom and volumes by 1% on average. Its competing phases and elements may have used any of our builds. Put on one zero, their energies agreed within 0.13 meV per atom in nine of ten, but about one magnetic run in fifty ended in another state."}, "notes": ["A learned potential took the relaxation's first steps, and DFT finished it. No distortion of lower symmetry was looked for, except any that an order of spins or orbitals brings, so the crystal may be unstable against one.", "The hull is built from a list of measured and predicted phases of these elements, in the same method. Most of those were relaxed by a learned potential and then loosely by DFT, which in a few left the potential's cell as it was.", "A label such as O1 counts that element's sites, in the structure's order.", "The formation energy is relative to bcc Rb, fcc Al, black As (not its usual form) and O₂ molecules.", "The gap in r²SCAN is typically 20 to 30% too narrow, by our tests."], "structure": {"cell": {"a": 4.954, "b": 7.191, "c": 7.826, "alpha": 96.04, "beta": 107.45, "gamma": 108.18}, "sites": [["Rb", "2i", 0.2059, 0.8093, 0.6567], ["Al", "2i", 0.174, 0.2344, 0.9774], ["As", "2i", 0.3761, 0.6558, 0.2365], ["O", "1a", 0, 0, 0], ["O", "2i", 0.0313, 0.6775, 0.2008], ["O", "2i", 0.3023, 0.4048, 0.1913], ["O", "2i", 0.3919, 0.2261, 0.5549], ["O", "2i", 0.496, 0.7564, 0.0722]], "relaxed_in": "r²SCAN", "before_relaxation": {"source": "a calculated one from the Open Quantum Materials Database", "space_group": "P-1", "cell": {"a": 4.883, "b": 7.119, "c": 7.75, "alpha": 96.61, "beta": 107.52, "gamma": 108.09}, "sites": [["Rb", "2i", 0.2084, 0.8083, 0.6635], ["Al", "2i", 0.1801, 0.2355, 0.9761], ["As", "2i", 0.3769, 0.6605, 0.2449], ["O", "1a", 0, 0, 0], ["O", "2i", 0.0156, 0.6738, 0.2092], ["O", "2i", 0.3112, 0.4039, 0.1971], ["O", "2i", 0.3825, 0.2137, 0.5413], ["O", "2i", 0.4842, 0.7629, 0.0718]]}}, "values": {"formation_energy_eV_per_atom": -2.235, "energy_above_hull_meV_per_atom": 21, "cohesive_energy_eV_per_atom": 4.9, "band_gap_eV": 4.65, "gap_is_direct": false, "least_direct_gap_eV": 4.71, "density_g_per_cm3": 3.49, "volume_Å3_per_atom": 16.44, "magnetic_order": "none", "dimensions_of_bonding": 3, "is_polar": false, "nearest_neighbours_Å": {"As–O": 1.64, "Al–O": 1.69, "Rb–O": 2.84}, "neighbours": {"Rb": "11 O at 2.84 to 3.75 Å and 1 Al at 3.64 Å [1 more O at 4.13 Å]", "Al": "4 O (1 at 1.69 and 3 at 1.77 Å) [AlO₄ tetrahedron, angles 104 to 117°]", "As": "4 O (1 at 1.64, 1 at 1.70 and 2 at 1.71 Å) [AsO₄ tetrahedron, angles 105 to 114°]", "O1": "2 Al at 1.69 Å (180° apart) and 2 Rb at 3.45 Å", "O2": "1 As at 1.71 Å, 1 Al at 1.77 Å (As–O–Al 128°) and 2 Rb at 3.36 and 3.73 Å", "O3 and O5": "1 As at 1.70 to 1.71 Å, 1 Al at 1.77 Å (As–O–Al 128 to 130°) and 2 Rb at 3.14 to 3.27 Å", "O4": "1 As at 1.64 Å and 3 Rb (1 at 2.84, 1 at 3.00 and 1 at 3.11 Å)"}, "shortest_distances_of_other_pairs_Å": {"Al–Al": 3.38, "Rb–As": 3.62}, "lowest_mixture_of_other_formulas": [{"formula": "Rb3Al2(AsO4)3", "space_group": "Pna2_1", "share_of_atoms": 0.889, "formation_energy_eV_per_atom": -2.107, "structure_is_by_analogy": true}, {"formula": "Al2O3", "space_group": "R-3c", "share_of_atoms": 0.111, "formation_energy_eV_per_atom": -3.308, "structure_is_from": "the Materials Project"}], "energy_above_that_mixture_meV_per_atom": 5}, "notes_on_the_results": {"notes": ["Through its 4 O, Al shares corners with 1 Al (Al–O–Al 180°) and 3 As. Through its 4 O, As shares corners with 3 Al. That count leaves out Rb.", "The crystal lies 21 meV per atom above another structure of this formula, one built by analogy with a form of Rb₂Cr₂As₂O₉, in space group Pnma. That structure has a formation energy of −2.256 eV per atom and 14.4 Å³ per atom, and is listed with 60 atoms in its primitive cell. On its own mesh of k-points, that structure's gap is 4.6 eV in r²SCAN.", "The relaxed crystal is itself among the listed phases, one from OQMD.", "No moments survive from a start with parallel spins.", "The band gap is indirect, from the zone-boundary point k = (−0.5, 0.5, 0.5) to Γ. The least direct gap lies at Γ. Here k is in the reciprocal axes of the conventional cell."]}, "run_times": {"relaxation_and_ground_state": ["The learned potential PET-MAD, first guess at the structure, which DFT may not use (15 atoms): 17 s on 4 vCPUs (AMD EPYC).", "r²SCAN single point, 2 runs (15 atoms): 11 s (192 k-points) and 14 s (48 k-points, spin-polarised) on 16 vCPUs (Intel Xeon).", "r²SCAN relaxation (15 atoms, 48 k-points, 6 steps): 6 s on 16 vCPUs (AMD EPYC).", "r²SCAN single point with band energies, 2 runs (15 atoms, 45 k-points): 5 s (bands at 51 k-points) and 6 s (bands at 185 k-points) on 16 vCPUs (AMD EPYC).", "Together these used 12 vCPU-minutes."]}}